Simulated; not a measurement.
{"formula": "Sr3Pd2Au2Ge4", "space_group": "Immm", "property": "orbital make-up of the electronic states", "method": {"name": "r²SCAN, with Löwdin's projections of the states", "program": "our DFT code", "known_error": "In our tests on 61 crystals, our DFT code and VASP agreed within 0.05 eV on a centre and 1 point on a share nine times in ten, but another choice of orbitals often changes a share by 10 to 60% of itself, and typically moves a centre by 0.1 eV, or by 0.3 for an early metal's d and 0.7 for a metal's p."}, "notes": ["Our DFT code projects the states on free atoms' orbitals, made orthogonal by Löwdin's method, and our own script averages over energy, so counts and shares are approximate.", "A shell's centre is the mean energy of the middle 80% of its filled states, over all its element's atoms, and its marks are the means around their 10% and 90% points. Its count includes its share of the bonds, so a formally empty shell has one too.", "Energies are from the Fermi level, and states are counted down to −12 eV, or −17 for Ge 4s and Ge 4p. A shell may have gaps between its marks, so its centre is a mean and needn't be a level. Weight in a distant band can pull a mark far out, and the centre too.", "Densities of states are of both spins, and are converged to about 5%, except beside narrow peaks and in dips. Those at the Fermi level are averaged over about 0.1 eV, so beside a steep edge they take in its tail.", "The rest of the states lies in shells that aren't named, such as most elements' outer s, or in no orbital, as between the atoms. Most metals' empty p shells aren't projected on, so their neighbours' counts and shares take in part of that weight.", "The empty d shell of Sr is projected on for the shares, and not for the counts.", "The d shell of Sr is wide enough to take in part of the neighbours' states, so its weight at the Fermi level can be too high.", "These states are calculated without spin–orbit coupling, which would split Au 5d."], "caution": "The crystal's structure or ground state is in some doubt; see the notes after the results.", "structure": {"cell": {"a": 4.439, "b": 4.503, "c": 25.097}, "sites": [["Sr", "2a", 0, 0, 0], ["Sr", "4j", 0.5, 0, 0.1462], ["Pd", "4j", 0.5, 0, 0.4047], ["Au", "4i", 0, 0, 0.2475], ["Ge", "4i", 0, 0, 0.4512], ["Ge", "4j", 0.5, 0, 0.3066]], "relaxed_in": "r²SCAN", "starting_structure": "a calculated one from the Open Quantum Materials Database"}, "values": {"filled_shells": {"Pd 4d": {"electrons_per_atom": 9.4, "centre_eV": -3.12, "lower_mark_eV": -4.2, "upper_mark_eV": -1.9}, "Au 5d": {"electrons_per_atom": 9.6, "centre_eV": -5.01, "lower_mark_eV": -6.2, "upper_mark_eV": -3.4}, "Ge 4s": {"electrons_per_atom": 1.6, "centre_eV": -8.57, "lower_mark_eV": -10.1, "upper_mark_eV": -2.7}, "Ge 4p": {"electrons_per_atom": 3.3, "centre_eV": -2.68, "lower_mark_eV": -5.9, "upper_mark_eV": -0.4}}, "states_at_the_fermi_level_per_eV_per_atom": 0.53, "mean_states_per_eV_per_atom_in_ranges_from_the_fermi_level": {"−1.5 to 0 eV": 0.49, "−0.3 to 0 eV": 0.46, "0 to 0.3 eV": 0.48, "0 to 1.5 eV": 0.37}, "shares_at_the_fermi_level_percent": {"Ge 4p": 50, "Sr 4d": 23, "Pd 4d": 10, "Au 5d": 6, "Ge 4s": 3, "the rest": 8}, "states_at_the_fermi_level_per_eV_per_atom_of_its_element": {"Sr 4d": 0.45, "Pd 4d": 0.3, "Au 5d": 0.19, "Ge 4s": 0.039, "Ge 4p": 0.73}}, "ground_state": {"method": "r²SCAN", "program": "our DFT code", "energy_above_hull_meV_per_atom": 83, "magnetic_order": "none"}, "notes_on_the_results": {"notes": ["Within 1.5 eV of the Fermi level the density of states, per eV and atom and averaged over about 0.1 eV, is highest (0.54) at −0.75 eV. Within 1.5 eV of the Fermi level it is lowest (0.27) at +1.30 eV.", "The remaining notes are on the crystal's structure and ground state.", "The crystal lies 83 meV per atom above another structure of this formula, one from OQMD in space group Immm too but with its atoms arranged differently."]}, "run_times": {"this_property": ["Our DFT code, r²SCAN single point with density of states, 2 runs (11 atoms, 8×8×8 k-mesh, 15×15×15 k-mesh for the density of states): 1.9 to 2.2 min each on 16 vCPUs (Intel Xeon).", "Of these, the runs added for the analysis of the shells (methods run: r²SCAN) used 36 vCPU-minutes.", "Of these, the runs added for the analysis of the Fermi level (methods run: r²SCAN) used 30 vCPU-minutes.", "A calculation may also rest on runs that weren't added for it."]}}